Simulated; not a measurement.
{"material": "amorphous SiO₂/largely crystalline HfO₂ with an oxide layer of 50% Be and 50% Nb", "family": "dipole layers between amorphous silica and largely crystalline hafnia", "design": {"dopant": "Nb", "codopant": "Be", "share": 50}, "added_cations_1e14_per_cm2": {"Be": 3.63, "Nb": 3.63}, "method": "Learned potentials made this structure. NEP89 quenched the two films, and PET-MAD relaxed them, and then, with every mass set to 25 u, melted the middle of the stack at 5000 K, held it at 3200 K for 4.5 ps, cooled it to 1400 K in 9 ps and then to 100 K, and relaxed it. r²SCAN at 500 eV (PAW, Γ point, dipole correction) then relaxed it for up to 12 steps, towards 0.12 eV/Å. Atoms tagged 0 stayed where the potentials put them, and those tagged 2 moved as one body. The undoped stacks' and crystalline oxides' values were calculated beforehand in the DFT code, with the same PAW files. A threshold shift is the vacuum step of a blank, which is the same stack with a layer of HfO₂, less this stack's.", "check_against_measurements": "This method missed its check: for six elements, differences between mean shifts were 0.32 V off, where 0.25 was allowed and predicting no change gives 0.44. That supports a large change's direction, and not its size. The other quantities are unchecked. No measured shift was compared for Be. No measured shift was compared for Nb.", "limits": "There is no silicon channel, gate metal or fixed charge, and the layer was put at the interface by hand. The potentials have no explicit long-range electrostatics. PET-MAD's energies favour large dipoles more than r²SCAN's do, so it probably exaggerates differences between layers. The slab's free faces can set its gap. The melt's height is fixed by an assumed volume for each oxide, which the added thickness mostly repeats.", "note": "This is one small glass. Its step scatters from glass to glass by 0.6 to 1.2 V, depending on the layer, so only the mean of many is a prediction. A state's shares are as the DFT code divides it among the atoms, and another division would give other shares.", "zero_of_the_shifts": "The blank only adds HfO₂ to HfO₂, which should shift nothing, yet its vacuum step lies 0.26 ± 0.05 V from that of the stack with no layer, for an unknown cause. So the zero of these shifts is unsure by about that much, and those from the blank were mostly more negative than the measured ones. This layer's mean shift is negative from the blank and positive from the stack with no layer, so the calculation doesn't show which way it moves a threshold.", "threshold_shift_of_all_cells_V": {"mean": -0.103, "standard_error": 0.074, "cells": 126, "mean_from_the_stack_with_no_layer": 0.166}, "r2SCAN": {"vacuum_step_hafnia_less_silica_eV": -2.169, "slab_gap_eV": 2.659, "highest_filled_state_shares": {"O": 0.94, "Si": 0.04, "Hf": 0.0, "Nb": 0.0, "Be": 0.02}, "lowest_empty_state_shares": {"O": 0.34, "Si": 0.0, "Hf": 0.05, "Nb": 0.6, "Be": 0.0}, "threshold_shift_V": 0.347, "largest_force_left_eV_per_angstrom": 0.036, "dopants": {"Be": {"effective_coordination_number": 3.45, "oxygen_bond_angstrom": 1.621, "share_of_its_oxygens_on_Si": 0.31, "share_of_its_oxygens_on_Hf": 0.77}, "Nb": {"effective_coordination_number": 4.15, "oxygen_bond_angstrom": 1.887, "share_of_its_oxygens_on_Si": 0.24, "share_of_its_oxygens_on_Hf": 0.76}}, "Si_O_Si_bridges": 43, "oxygens_on_one_Si": 10, "O_O_bonds": 0}, "structure_from_the_learned_potentials": {"cell_angstrom": [10.5, 10.5, 29.0], "elements": "O O Si O O O O O O Si Si Si Si O O Si O Si O O O Si Si O O Si O O Si O O O O Si O Si Si O O Si O O O O O O O O Si O O O Si O O O O Si Si Si Si O Si Si O O O O O Si O O Hf O O Hf O Hf Hf O O O Hf Hf O O Hf O Hf O Hf O O O Hf O Hf O O O O O Hf O O O O O O O O O O O O O O O O Hf O O Hf Hf O O O Hf O O Hf Hf O O O Hf O O Hf Hf O Hf Hf Hf O O Nb Nb O O O O O Be Be Nb O O Be O O Nb O O O Be", "tags": "1100100101001000111011101110101010011110011010010110010101100001001110102121212121212111222222121111122122221112111121111112112222112222122121221111111111111111111111", "positions_angstrom": [[9.804, 2.52, 13.142], [4.292, 8.644, 10.015], [0.344, 5.976, 6.33], [9.718, 9.804, 5.519], [4.842, 2.298, 10.568], [4.152, 6.838, 8.017], [7.251, 0.693, 5.403], [8.347, 3.36, 11.058], [0.529, 8.757, 7.638], [8.352, 9.789, 10.837], [0.458, 9.596, 9.01], [3.5, 6.407, 6.59], [2.95, 4.529, 11.616], [6.832, 5.11, 6.88], [0.654, 3.058, 8.062], [5.507, 4.121, 6.749], [7.11, 10.264, 9.861], [3.017, 6.191, 15.478], [8.051, 5.484, 9.307], [6.113, 8.684, 8.023], [2.518, 1.961, 9.587], [4.977, 3.764, 9.842], [7.714, 4.842, 10.77], [4.323, 5.068, 6.133], [4.537, 6.295, 14.896], [3.029, 9.216, 10.865], [2.706, 2.944, 11.98], [5.189, 3.599, 8.257], [0.952, 2.05, 9.266], [5.562, 2.706, 5.877], [4.039, 5.126, 12.634], [8.28, 10.356, 7.606], [8.782, 0.704, 11.591], [6.818, 10.139, 8.29], [4.544, 0.043, 5.487], [10.002, 3.371, 14.489], [3.351, 1.791, 10.961], [2.086, 6.708, 14.262], [9.63, 9.336, 9.898], [5.759, 1.071, 6.04], [3.595, 9.379, 7.637], [1.762, 5.634, 11.798], [6.104, 4.581, 10.646], [9.48, 6.137, 7.26], [0.643, 2.608, 15.454], [8.721, 3.647, 7.611], [3.735, 7.748, 5.628], [1.713, 9.174, 9.95], [0.486, 8.895, 6.003], [0.158, 2.336, 10.637], [8.117, 5.866, 11.902], [1.92, 6.02, 6.808], [4.563, 8.34, 8.441], [6.047, 4.274, 14.056], [1.916, 9.595, 5.559], [3.569, 4.569, 10.123], [0.292, 7.362, 5.434], [1.801, 7.028, 12.658], [5.25, 5.562, 13.533], [8.717, 0.44, 6.135], [3.476, 9.358, 6.009], [0.119, 4.393, 5.852], [10.071, 3.192, 6.846], [9.348, 2.214, 11.594], [9.642, 1.796, 6.133], [0.574, 0.648, 8.634], [2.79, 8.163, 12.099], [3.302, 0.234, 11.43], [9.703, 10.304, 15.464], [8.234, 5.179, 7.748], [7.888, 8.62, 11.79], [5.866, 0.78, 7.636], [6.7, 5.888, 22.07], [6.784, 5.979, 16.141], [4.952, 7.001, 21.779], [7.036, 6.786, 18.088], [6.699, 4.515, 23.542], [5.12, 4.425, 19.319], [1.453, 3.224, 23.17], [5.114, 0.371, 17.685], [3.202, 4.515, 23.541], [6.665, 0.419, 19.934], [8.452, 8.474, 23.166], [1.006, 0.499, 15.977], [1.454, 9.729, 21.583], [10.429, 3.01, 19.821], [8.54, 4.048, 19.521], [8.555, 5.337, 17.974], [3.2, 5.888, 22.068], [3.201, 9.765, 23.542], [10.202, 0.641, 22.066], [10.201, 4.517, 23.543], [3.202, 2.074, 23.597], [6.702, 7.324, 23.595], [1.44, 10.027, 19.153], [1.453, 4.479, 21.586], [6.859, 3.999, 15.806], [10.324, 5.622, 19.928], [2.986, 3.411, 18.541], [3.163, 0.288, 19.927], [4.457, 8.762, 15.937], [8.45, 4.479, 21.587], [8.452, 3.224, 23.17], [0.864, 8.157, 18.935], [10.202, 2.076, 23.594], [3.201, 7.324, 23.593], [4.952, 1.752, 21.78], [10.202, 7.327, 23.594], [7.171, 1.509, 16.084], [8.244, 7.25, 14.192], [5.041, 6.067, 18.171], [8.45, 9.729, 21.582], [2.394, 10.46, 14.702], [10.076, 0.27, 19.837], [2.137, 9.714, 17.176], [6.868, 9.59, 14.5], [8.451, 7.003, 21.778], [3.711, 8.309, 18.676], [6.458, 8.405, 19.357], [6.761, 1.671, 18.186], [8.807, 7.744, 18.74], [6.789, 5.593, 19.898], [6.189, 7.784, 15.092], [6.701, 0.638, 22.07], [8.698, 3.593, 15.38], [3.176, 5.674, 19.847], [10.201, 9.767, 23.536], [1.453, 8.474, 23.166], [4.951, 9.726, 21.585], [1.453, 1.756, 21.779], [8.236, 9.467, 19.535], [1.429, 4.298, 19.594], [4.952, 4.477, 21.584], [6.702, 2.074, 23.596], [6.702, 9.765, 23.541], [4.952, 8.472, 23.168], [0.883, 4.73, 17.662], [8.451, 1.755, 21.778], [3.201, 0.638, 22.07], [10.376, 6.678, 18.09], [1.451, 7.004, 21.778], [4.891, 9.756, 19.383], [10.2, 5.889, 22.07], [4.952, 3.223, 23.168], [8.665, 2.392, 18.346], [2.728, 6.911, 16.882], [2.088, 3.326, 16.821], [7.874, 10.264, 15.902], [2.986, 1.787, 16.379], [6.056, 6.908, 13.127], [10.468, 4.895, 14.15], [5.79, 3.446, 17.458], [2.854, 4.57, 15.692], [3.188, 8.436, 17.117], [3.7, 6.73, 18.669], [4.045, 0.196, 15.677], [0.798, 1.3, 17.904], [8.103, 10.485, 17.863], [7.579, 7.239, 12.393], [6.638, 3.09, 19.737], [10.324, 7.148, 16.101], [9.946, 6.712, 14.346], [0.277, 7.571, 12.856], [4.975, 0.997, 14.501], [7.254, 8.42, 16.681], [10.064, 1.743, 18.878]]}, "structure_after_r2SCAN": {"cell_angstrom": [10.5, 10.5, 29.0], "elements": "O O Si O O O O O O Si Si Si Si O O Si O Si O O O Si Si O O Si O O Si O O O O Si O Si Si O O Si O O O O O O O O Si O O O Si O O O O Si Si Si Si O Si Si O O O O O Si O O Hf O O Hf O Hf Hf O O O Hf Hf O O Hf O Hf O Hf O O O Hf O Hf O O O O O Hf O O O O O O O O O O O O O O O O Hf O O Hf Hf O O O Hf O O Hf Hf O O O Hf O O Hf Hf O Hf Hf Hf O O Nb Nb O O O O O Be Be Nb O O Be O O Nb O O O Be", "tags": "1100100101001000111011101110101010011110011010010110010101100001001110102121212121212111222222121111122122221112111121111112112222112222122121221111111111111111111111", "positions_angstrom": [[9.828, 2.571, 13.113], [4.308, 8.679, 10.007], [0.344, 5.976, 6.33], [9.718, 9.804, 5.519], [4.856, 2.345, 10.576], [4.152, 6.838, 8.017], [7.251, 0.693, 5.403], [8.367, 3.373, 11.029], [0.529, 8.757, 7.638], [8.362, 9.825, 10.813], [0.458, 9.596, 9.01], [3.5, 6.407, 6.59], [2.965, 4.598, 11.581], [6.832, 5.11, 6.88], [0.654, 3.058, 8.062], [5.507, 4.121, 6.749], [7.107, 10.294, 9.858], [3.072, 6.332, 15.393], [8.071, 5.5, 9.302], [6.113, 8.684, 8.023], [2.538, 1.996, 9.564], [5.003, 3.799, 9.837], [7.742, 4.856, 10.758], [4.323, 5.068, 6.133], [4.582, 6.467, 14.797], [3.05, 9.276, 10.842], [2.718, 3.017, 11.956], [5.189, 3.599, 8.257], [0.969, 2.05, 9.253], [5.562, 2.706, 5.877], [4.034, 5.215, 12.614], [8.28, 10.356, 7.606], [8.812, 0.73, 11.569], [6.818, 10.139, 8.29], [4.544, 0.043, 5.487], [10.046, 3.494, 14.405], [3.36, 1.848, 10.947], [2.096, 6.811, 14.2], [9.625, 9.342, 9.88], [5.759, 1.071, 6.04], [3.595, 9.379, 7.637], [1.783, 5.715, 11.737], [6.129, 4.616, 10.647], [9.48, 6.137, 7.26], [0.7, 2.76, 15.372], [8.721, 3.647, 7.611], [3.735, 7.748, 5.628], [1.715, 9.19, 9.957], [0.486, 8.895, 6.003], [0.196, 2.35, 10.633], [8.166, 5.881, 11.888], [1.92, 6.02, 6.808], [4.563, 8.34, 8.441], [6.059, 4.388, 14.015], [1.916, 9.595, 5.559], [3.606, 4.625, 10.102], [0.292, 7.362, 5.434], [1.832, 7.11, 12.59], [5.276, 5.669, 13.458], [8.717, 0.44, 6.135], [3.476, 9.358, 6.009], [0.119, 4.393, 5.852], [10.071, 3.192, 6.846], [9.376, 2.238, 11.566], [9.642, 1.796, 6.133], [0.574, 0.648, 8.634], [2.852, 8.238, 12.094], [3.308, 0.29, 11.41], [9.758, 10.467, 15.366], [8.234, 5.179, 7.748], [7.908, 8.654, 11.766], [5.866, 0.78, 7.636], [6.789, 6.048, 21.966], [6.828, 6.137, 16.048], [5.04, 7.161, 21.675], [7.111, 6.951, 17.979], [6.788, 4.675, 23.438], [5.194, 4.586, 19.214], [1.542, 3.384, 23.066], [5.198, 0.531, 17.604], [3.291, 4.675, 23.436], [6.756, 0.576, 19.838], [8.541, 8.634, 23.062], [1.07, 0.644, 15.86], [1.543, 9.89, 21.479], [10.519, 3.168, 19.714], [8.614, 4.217, 19.418], [8.623, 5.487, 17.862], [3.289, 6.048, 21.963], [3.29, 9.925, 23.438], [10.29, 0.801, 21.962], [10.29, 4.678, 23.438], [3.29, 2.234, 23.492], [6.79, 7.484, 23.49], [1.529, 10.202, 19.04], [1.542, 4.639, 21.482], [6.921, 4.158, 15.736], [10.404, 5.791, 19.819], [3.049, 3.572, 18.438], [3.254, 0.454, 19.826], [4.512, 8.928, 15.835], [8.538, 4.639, 21.483], [8.541, 3.384, 23.065], [0.929, 8.338, 18.826], [10.29, 2.236, 23.49], [3.289, 7.484, 23.488], [5.04, 1.913, 21.675], [10.29, 7.487, 23.49], [7.215, 1.671, 15.998], [8.28, 7.345, 14.137], [5.116, 6.234, 18.084], [8.539, 9.889, 21.478], [2.455, 10.621, 14.59], [10.154, 0.44, 19.746], [2.216, 9.87, 17.07], [6.927, 9.748, 14.39], [8.54, 7.164, 21.674], [3.79, 8.47, 18.577], [6.551, 8.568, 19.254], [6.843, 1.83, 18.104], [8.883, 7.912, 18.6], [6.882, 5.75, 19.792], [6.248, 7.936, 14.966], [6.79, 0.798, 21.965], [8.752, 3.743, 15.298], [3.252, 5.842, 19.748], [10.29, 9.927, 23.431], [1.541, 8.634, 23.062], [5.04, 9.886, 21.481], [1.542, 1.916, 21.675], [8.326, 9.625, 19.424], [1.503, 4.462, 19.49], [5.041, 4.637, 21.48], [6.791, 2.234, 23.491], [6.791, 9.925, 23.437], [5.041, 8.632, 23.064], [0.966, 4.899, 17.551], [8.54, 1.915, 21.674], [3.29, 0.798, 21.966], [10.46, 6.854, 17.977], [1.54, 7.164, 21.673], [4.977, 9.909, 19.28], [10.289, 6.05, 21.966], [5.041, 3.383, 23.064], [8.74, 2.553, 18.259], [2.808, 7.066, 16.794], [2.147, 3.479, 16.712], [7.923, 10.428, 15.794], [3.029, 1.927, 16.301], [6.104, 6.985, 13.02], [10.514, 5.008, 14.039], [5.856, 3.618, 17.388], [2.941, 4.707, 15.592], [3.266, 8.6, 17.012], [3.774, 6.891, 18.566], [4.105, 0.355, 15.574], [0.848, 1.426, 17.802], [8.171, 10.636, 17.76], [7.61, 7.266, 12.309], [6.713, 3.252, 19.655], [10.386, 7.296, 15.995], [9.989, 6.825, 14.249], [0.31, 7.676, 12.762], [5.044, 1.159, 14.412], [7.28, 8.593, 16.567], [10.138, 1.895, 18.783]]}, "run_times": ["melt and quench of 2 cells with the learned potential PET-MAD, 64 runs (166 atoms): 3,505 to 8,430 s each on 4 vCPUs (AMD EPYC).", "r²SCAN relaxation, 128 runs (166 atoms): 115 to 928 s each on 16 vCPUs (AMD EPYC, Intel Xeon).", "HSE06 single point, 4 runs (166 atoms): 408 to 660 s each on 16 vCPUs (AMD EPYC, Intel Xeon)."]}